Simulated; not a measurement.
{"formula": "SrRu2Sn2B", "space_group": "P4/mmm", "property": "optical response and colour of a metal", "method": {"name": "r²SCAN", "program": "dft", "known_error": "In our tests on 21 metals, its reflectance near 633 nm missed the measured one by 4 percentage points in the median, but by 19 to 28 in copper, TiN and AuAl₂, and in an earlier test by 38 in VN."}, "notes": ["The spectrum is that of independent particles, without local fields or spin–orbit coupling. The free electrons' damping isn't calculated, but taken as 0.1 eV. The transitions between bands are smeared by 0.1 eV, and their lifetimes, which would smooth peaks and dips, are left out.", "A reflectance is a flat surface's at normal incidence, and the colour is that of its mirror reflection in daylight. They and ε are means over polarisations. The film is free-standing and has that mean ε, and the sunlight is AM1.5G. The sphere is far smaller than the wavelength, and a value for a range is a mean over photon energy. The dip is the lowest clear local minimum from 390 to 750 nm, and its place is only rough.", "The lowest plasmon is taken as the first energy at which ε₁ rises through zero with an ε₂ under 2, or under 5 if that zero is sharp. The strongest peak of energy loss can lie far higher. Over 8 eV ε₁ often grazes zero, so the plasmon can be many eV wide, and another zero could have counted. Its energy hasn't been tested against measurement."], "values": {"unscreened_plasma_energy_of_free_electrons_eV": 3.13, "least_unscreened_plasma_energy_over_polarisations_eV": 2.92, "polarisation_of_plasmon_and_onset": "along c", "lowest_plasmon_eV": 12.73, "interband_onset_eV": null, "reflectance_percent": {"450 nm": 43, "550 nm": 40, "633 nm": 42, "650 nm": 43}, "permittivity_at_633_nm": {"ε1": 6.5, "ε2": 14}, "dip_in_reflectance": {"wavelength_nm": 560, "reflectance_percent": 40}, "interband_ε2": {"0.5 eV": 10, "0.75 eV": 13, "1 eV": 30, "1.25 eV": 18, "1.5 eV": 15, "2 eV": 13, "3 eV": 15, "5 eV": 8.7}, "colour_CIELAB": {"L*": 70, "a*": 2, "b*": -3, "C*": 3}, "sunlight_absorbed_by_an_opaque_piece_percent": 54, "daylight_through_a_10_nm_film_percent": 32, "width_of_hyperbolic_range_eV": 0.0, "absorption_of_a_small_sphere_in_water_um2_per_um3": {"400 to 700 nm": 12, "700 to 1350 nm": 6.0}, "mean_interband_ε2_from_800_to_2500_nm": 18}, "structure": {"cell": {"a": 4.276, "c": 6.271}, "sites": [["Sr", "1a", 0, 0, 0], ["Ru", "2e", 0, 0.5, 0.5], ["Sn", "2h", 0.5, 0.5, 0.2381], ["B", "1b", 0, 0, 0.5]], "relaxed_in": "r²SCAN", "starting_structure": "a calculated one from the Alexandria database"}, "ground_state": {"method": "r²SCAN", "program": "dft", "energy_above_hull_meV_per_atom": 34, "magnetic_order": "none"}, "notes_on_the_results": {"notes": ["The free electrons' plasma energy is 3.13 eV (2.9 across c and 3.5 along c). The plasmon is given for light polarised along c, where the crystal conducts best. That polarisation's ε₁ first rises through zero at 0.56 eV, but with an ε₂ of 23 that is too damped to count as a plasmon. The lowest zero that is sharp, or has little loss, is the plasmon at 12.73 eV.", "Up to 8 eV, the mean ε₂ of the transitions between bands has a local peak of 30 at 1.0 eV. For light polarised along c, the ε₂ of the transitions between bands is already over 1 at 0.3 eV, the lowest energy that is looked at, so no onset is given. A clear window, in which it stays under 1 just above the plasmon, is looked for only where the plasmon lies under 5 eV.", "At 633 nm, depending on the polarisation, it reflects 43% across c and 41% along c, a contrast of 3 points by the unrounded values.", "The absorption of a small sphere of it in water has no strong, clear peak between 0.5 and 5 eV, but rises to 53 μm² per μm³ by 5 eV. The sphere's plasmon needs ε₁ near −3.5 and a small ε₂.", "From 1.02 eV to 1.49 eV, ε₁ is negative for one polarisation and positive for another, and that is the widest of several such stretches. But to count as hyperbolic it has to be larger in size than ε₂ in both, and no such range is 0.05 eV wide. Within that stretch it comes nearest at 1.32 eV, where ε is 11 + 16i across c and −6.6 + 18i along c."]}, "run_times": {"this_property": ["r²SCAN single point with independent-particle optics (6 atoms, 490 k-points, 245-point k-mesh for the optics, 86 bands, k·p interpolation between the k-points): 48 s on 4 vCPUs (AMD EPYC)."]}}